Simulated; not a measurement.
{"what": "The passage of one Ca atom through monolayer 1H-NbS₂ with one S vacancy in the upper face.", "series": ["Metals through monolayer 1H-NbS₂ with one S vacancy in the upper face (the metal changes)", "Ca through openings in monolayer 1H-NbS₂ (the opening changes)", "Ca through sheets with one chalcogen vacancy in the upper face (the sheet changes)"], "method": "Plane-wave PAW DFT in our DFT code, with a smooth cutoff about 330 eV, Gaussian smearing of 0.1 eV, a dipole correction and a search for lower electronic states at each minimum and top. Structures, and every value that names no other method, are from rev-vdW-DF2 on a shifted 2×2 k-mesh, at its own lattice constant. The values of r²SCAN+rVV10, RPBE are single points at those structures, and not their own minima or saddles. RPBE has no dispersion. In our tests r²SCAN+rVV10 made cells of this sheet magnetic with no guest, which is probably false and makes that method's values noisy. Each value under energies includes the change that rev-vdW-DF2 gave on a shifted 4×4 k-mesh. The periodic cell is neutral, with one guest, and the sheet free-standing, with no substrate, metal film or field. Energies are static, with no zero-point or thermal terms, and with collinear spin and no spin–orbit coupling.", "search": "The learned potential PET-MAD-S 1.6 proposed the structures: it dropped the atom on up to ten spots of each face (or of one, where they're alike) and put it at 16 random places in the sheet, all within 2.5 Å of the defect's middle, and relaxed 15 ways through, of which 2 had their minima relaxed in DFT. The minima and tops given here were then relaxed in rev-vdW-DF2, with every atom free and the cell fixed, the tops by a climbing elastic band. The atom was also dropped into the widest channel in rev-vdW-DF2 itself. The path is the lowest over all those hops, which may be joined through copies by symmetry. Hops that looked far lower than the highest weren't climbed. No path was tried on which the atom stays behind in place of one of the sheet's, so a lower route may exist.", "lab_check": "The barriers are unchecked, as we found no measured one for a metal's passage through a known opening. Against related measurements, mostly on supported sheets or bulk crystals, r²SCAN+rVV10 missed two of our marks. Taking a top under the free atom's energy plus 0.3 eV as passable, it gave 4 of 5 reported outcomes (3 of them inferred with DFT's help), but not the only one that was blocked, Au at bilayer silica. For K on graphene it gave a binding 46% (0.46 eV) stronger, and a height just over 7% lower, than those on graphite, against marks of 25% and 7%. It met our marks on 6 bond lengths in graphene's holes (1.2% off on average; 4 are EXAFS fits of N-doped carbon powders) and on adatoms' sites and magnetism (5 of 6 right, but not Co's site).", "known_errors": "The search can miss a lower path or minimum. A second one, with other random starts and twice the effort, moved 5 of 58 random cases' barriers by over 0.1 eV: one down by 0.4 eV (53%), and four up by 8 to 14%. Another learned potential led DFT to a barrier over 0.1 eV lower in 2 of 27 (by 4 to 5%), and to such a deeper minimum in 1 of 28 (by 7% of its binding). Cells about twice as large moved 10 barriers by 0.05 eV on average (1.5% of their mean, but 45% of the smallest), and their binding energies by up to 7%, though the cases that depend most on the k-mesh weren't among them. In 4 cases VASP, on the same structures, differed by up to 0.02 eV in the barrier (at most 8%) and up to 0.13 eV in the binding energy (29% of that one).", "definitions": "A minimum counts if the guest has pulled none of the sheet's atoms from its place and lies within 3.3 Å of the defect's axis, or else only where no other was found. A landing is the lowest such one that an atom dropped from that side relaxed into, which can lie within the sheet, or at which the proposed paths stopped at over 2.1 Å from the middle on that side, if the way from there has the same top. A barrier is the path's top over that landing, so it leaves out the energy to get away again afterwards. The binding energy is the free atom's and the empty sheet's, less that of the deepest minimum that counts, which needn't lie on the path. A height is over the sheet's middle plane, as that lies about the atom. The solid metal is fcc Ca.", "empty_sheet": {"cell": "Nb16S31", "unstrained_lattice_constant_A": 3.332, "faces_are_alike": false, "widest_straight_channel_radius_to_the_nuclei_A": 1.91, "cell_moment_muB": {"rev-vdW-DF2": 0.0, "r²SCAN+rVV10": 0.02, "RPBE": 0.0}, "work_function_of_the_upper_face_eV": 6.08, "about": "This is the lowest form that was found from starts near the plain cut. One whose atoms have hopped to other sites could be lower.", "largest_move_as_the_opening_relaxed_A": 0.56}, "free_atom_moment_muB": {"rev-vdW-DF2": 0.0, "r²SCAN+rVV10": 0.0, "RPBE": 0.0}, "energies": {"barrier_from_above_eV": {"rev-vdW-DF2": 3.95, "r²SCAN+rVV10": 4.24, "RPBE": 3.8}, "barrier_from_below_eV": {"rev-vdW-DF2": 3.95, "r²SCAN+rVV10": 4.24, "RPBE": 3.8}, "binding_energy_eV": {"rev-vdW-DF2": 4.45, "r²SCAN+rVV10": 4.99, "RPBE": 3.93}, "top_over_the_free_atom_eV": {"rev-vdW-DF2": -0.5, "r²SCAN+rVV10": -0.75, "RPBE": -0.14}, "deepest_minimum_over_the_solid_metal_eV": {"rev-vdW-DF2": -2.58}, "top_over_the_solid_metal_eV": {"rev-vdW-DF2": 1.37}, "deepest_minimum_over_an_adatom_on_the_perfect_sheet_eV": {"rev-vdW-DF2": 0.73, "r²SCAN+rVV10": 0.34, "RPBE": 0.61}, "top_over_an_adatom_on_the_perfect_sheet_eV": {"rev-vdW-DF2": 4.68, "r²SCAN+rVV10": 4.57, "RPBE": 4.41}}, "agreement": {"barrier_from_above": "The 3 functionals span 0.44 eV (11% of rev-vdW-DF2's value), and agree on the sign.", "binding_energy": "The 3 functionals span 1.06 eV (24% of rev-vdW-DF2's value), and agree on the sign.", "top_over_the_free_atom": "The 3 functionals span 0.61 eV (122% of rev-vdW-DF2's value), and agree on the sign."}, "rates": {"about": "log₁₀ of the passages a second of an atom at the upper landing, by Arrhenius's law with an assumed, and not calculated, attempt frequency of 10¹³ per second. It leaves out getting away on the far side, and the atom's leaving by easier ways.", "at_100_C": {"rev-vdW-DF2": -40.3, "r²SCAN+rVV10": -44.3, "RPBE": -38.3, "spread_in_decades": 5.9}, "at_400_C": {"rev-vdW-DF2": -16.6, "r²SCAN+rVV10": -18.7, "RPBE": -15.5, "spread_in_decades": 3.3}}, "landing_from_above": {"height_A": 2.99, "nearest_neighbours_A": {"S": [2.58, 2.58, 2.62]}, "guest_hirshfeld_moment_muB": 0.0, "guest_bader_charge_e": 1.46, "largest_move_of_a_sheet_atom_A": 1.93, "cell_moment_muB": {"rev-vdW-DF2": 0.0, "r²SCAN+rVV10": 0.22, "RPBE": 0.0}, "work_function_of_the_upper_face_eV": 4.68}, "landing_from_below": {"height_A": -3.05, "nearest_neighbours_A": {"S": [2.58, 2.58, 2.62], "Nb": [3.6]}, "guest_hirshfeld_moment_muB": 0.0, "guest_bader_charge_e": 1.46, "largest_move_of_a_sheet_atom_A": 0.11, "cell_moment_muB": {"rev-vdW-DF2": 0.0, "r²SCAN+rVV10": 0.22, "RPBE": 0.0}, "work_function_of_the_upper_face_eV": 6.0}, "top_of_the_path": {"height_A": -0.29, "nearest_neighbours_A": {"S": [2.54, 2.55, 2.62, 2.72, 2.92], "Nb": [3.25, 3.27, 3.29, 3.48]}, "guest_hirshfeld_moment_muB": 0.0, "guest_bader_charge_e": 1.35, "sheet_bonds_opened": ["Nb–S from 2.38 to 4.62 Å", "Nb–S from 2.43 to 4.62 Å", "Nb–S from 2.50 to 4.73 Å", "Nb–S from 2.49 to 4.46 Å"], "sheet_bonds_made": ["Nb–S from 5.10 to 2.57 Å", "Nb–S from 3.92 to 2.48 Å"], "largest_move_of_a_sheet_atom_A": 2.69, "cell_moment_muB": {"rev-vdW-DF2": 0.0, "r²SCAN+rVV10": 0.99, "RPBE": 0.0}, "work_function_of_the_upper_face_eV": 5.7, "energy_of_bending_the_sheet_alone_eV": 4.66}, "path": {"about": "From above to below, in rev-vdW-DF2, without the finer mesh. Energies count from the landing from above, and the images' include the smearing's entropy.", "steps": [{"minimum_eV": 0.0, "height_A": 2.99, "nearest_neighbours_A": {"S": [2.58, 2.58, 2.62]}}, {"hop": "climbed", "top_eV": 3.98, "images_height_A": [2.99, 2.62, 1.91, 1.86, 1.55, 0.75, -0.29, -1.5, -2.09], "images_eV": [0.0, 0.19, 0.54, 1.14, 2.1, 3.53, 3.99, 3.4, 2.66], "images_cell_moment_muB": [0, 0, 0, 0, 0, 0, 0, 0, 0]}, {"minimum_eV": 2.66, "height_A": -2.09, "nearest_neighbours_A": {"S": [2.64, 2.73, 2.84, 2.92], "Nb": [3.33]}}, {"hop": "climbed", "top_eV": 2.97, "images_height_A": [-2.09, -2.27, -2.66, -2.94, -2.36, -2.53, -2.52, -2.97, -3.05], "images_eV": [2.66, 2.98, 2.83, 2.38, 1.98, 1.04, 1.26, 0.19, 0.0], "images_cell_moment_muB": [0, 0, 0, 0, 0, 0, 0, 0, 0], "its_dips_relaxed": [{"minimum_eV": 1.03, "height_A": -2.53, "nearest_neighbours_A": {"S": [2.65, 2.74, 2.81, 2.93], "Nb": [3.27, 3.52]}}]}, {"minimum_eV": 0.0, "height_A": -3.05, "nearest_neighbours_A": {"S": [2.58, 2.58, 2.62], "Nb": [3.6]}}], "crosses_this_far_from_the_axis_A": 1.8, "higher_paths_tops_eV": [4.14]}, "structures": {"about": "Cartesian positions in Å, from rev-vdW-DF2, of the guest and of 24 of the sheet's atoms about its way.", "cell": [[13.329, 0.0, 0.0], [-6.664, 11.543, 0.0], [0.0, 0.0, 17.0]], "empty": ["Nb -1.89 1.09 -0.05", "S 0.00 0.00 -1.00", "Nb -3.37 3.80 0.00", "S -1.65 2.89 1.57", "S -1.70 2.93 -1.62", "Nb 0.01 -2.19 -0.06", "S 1.67 -2.87 1.56", "S 1.69 -2.93 -1.63", "Nb 1.90 1.09 -0.06", "S 3.32 -0.01 1.56", "S 3.38 0.00 -1.63", "Nb 0.00 3.83 -0.02", "S 1.65 2.88 1.57", "S 1.69 2.93 -1.63", "Nb 3.33 -1.92 -0.03", "Nb 4.98 1.02 0.00", "Nb 3.37 3.80 0.00", "S 5.01 2.89 1.59", "S 5.02 2.90 -1.59", "S -3.33 -0.01 1.57", "S -3.38 0.00 -1.62", "Nb -3.31 -1.92 -0.02", "S -1.67 -2.87 1.57", "S -1.69 -2.93 -1.63"], "landing_from_above": ["Ca 0.00 1.62 2.94", "Nb -1.90 1.08 -0.07", "S 0.00 -0.05 0.93", "Nb -3.37 3.83 -0.06", "S -1.74 2.95 1.58", "S -1.65 2.90 -1.62", "Nb 0.01 -2.20 -0.10", "S 1.67 -2.92 1.52", "S 1.70 -2.90 -1.68", "Nb 1.90 1.07 -0.08", "S 3.35 -0.01 1.56", "S 3.34 -0.01 -1.65", "Nb -0.01 3.86 -0.02", "S 1.74 2.95 1.57", "S 1.65 2.90 -1.62", "Nb 3.32 -1.92 -0.05", "Nb 4.97 1.00 -0.04", "Nb 3.37 3.82 -0.07", "S 5.02 2.90 1.53", "S 5.01 2.89 -1.63", "S -3.35 0.00 1.57", "S -3.34 -0.01 -1.65", "Nb -3.31 -1.91 -0.05", "S -1.67 -2.92 1.52", "S -1.70 -2.89 -1.67"], "landing_from_below": ["Ca 0.00 1.62 -3.01", "Nb -1.90 1.08 0.00", "S 0.00 -0.05 -0.98", "Nb -3.37 3.83 -0.01", "S -1.65 2.90 1.56", "S -1.74 2.95 -1.65", "Nb 0.01 -2.20 0.04", "S 1.70 -2.90 1.61", "S 1.67 -2.92 -1.59", "Nb 1.90 1.07 0.01", "S 3.35 -0.01 1.59", "S 3.35 -0.01 -1.63", "Nb -0.01 3.86 -0.04", "S 1.65 2.90 1.56", "S 1.74 2.95 -1.64", "Nb 3.32 -1.92 -0.01", "Nb 4.97 1.00 -0.02", "Nb 3.37 3.82 0.00", "S 5.02 2.88 1.56", "S 5.02 2.90 -1.59", "S -3.34 -0.01 1.58", "S -3.35 -0.01 -1.64", "Nb -3.31 -1.91 -0.02", "S -1.70 -2.89 1.61", "S -1.67 -2.92 -1.59"], "top_of_the_path": ["Ca 1.03 1.53 -0.42", "Nb -2.16 0.94 -0.01", "S -0.52 -0.16 -1.51", "Nb -3.41 3.82 0.22", "S -1.89 2.63 1.94", "S -1.41 2.97 -1.12", "Nb -0.16 -2.18 -0.43", "S 1.62 -2.61 1.16", "S 1.48 -3.17 -1.92", "Nb 3.97 0.88 -1.76", "S 3.21 0.14 0.43", "S 3.28 -0.93 -2.94", "Nb -0.37 4.13 0.92", "S 1.65 3.15 1.54", "S 2.48 2.68 -2.18", "Nb 3.30 -2.07 -0.66", "Nb 5.33 1.28 0.71", "Nb 3.46 3.97 0.07", "S 4.97 3.20 1.97", "S 5.23 2.96 -1.25", "S -3.41 -0.11 1.70", "S -3.69 0.05 -1.57", "Nb -3.45 -1.97 -0.01", "S -1.63 -2.77 1.45", "S -1.93 -3.11 -1.71"]}, "run_times": ["relaxation with rev-vdW-DF2 in our DFT code (3 atoms): 11 s on 8 vCPUs (AMD EPYC).", "starting structures, relaxed by the learned potential PET-MAD-S 1.6 (47 atoms): 49 s on 4 vCPUs (AMD EPYC).", "rev-vdW-DF2 relaxations in our DFT code, with searches for lower electronic states, 25 runs (47 to 48 atoms): 53 to 809 s each on 16 vCPUs (AMD EPYC, AMD EPYC 9755, Intel Xeon).", "a search for resting places and paths, by the learned potential PET-MAD-S 1.6 (48 atoms): 912 s on 8 vCPUs (AMD EPYC).", "rev-vdW-DF2 climbing elastic band in our DFT code, with a search for lower electronic states at its top, 3 runs (48 atoms): 280 to 531 s each on 16 vCPUs (AMD EPYC, Intel Xeon).", "single points in our DFT code, with searches for lower electronic states, by rev-vdW-DF2, r²SCAN+rVV10, RPBE, 5 runs (1 to 48 atoms): 41 to 792 s each on 16 vCPUs (AMD EPYC, Intel Xeon).", "single points in our DFT code, with searches for lower electronic states, by rev-vdW-DF2 (47 atoms): 75 s on 16 vCPUs (AMD EPYC).", "rev-vdW-DF2 relaxation of the solid metal in our DFT code (1 atoms): 17 s on 8 vCPUs (AMD EPYC)."]}